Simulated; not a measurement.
{"material": "A free film of tetragonal (P4₂/nmc) HfO2 with (110) faces, 6 layers of cations thick, at its crystal's own lattice, with 2 × (O replaced by 2 F) on each face of the cell", "series": ["A free film of tetragonal (P4₂/nmc) HfO2 with (110) faces, 6 layers of cations thick, at its crystal's own lattice, with both faces ended alike. What changes is the ending.", "A free film of HfO2 with faces that come from the fluorite cube's {100}, 6 layers of cations thick, at its crystal's own lattice, with 2 × (O replaced by 2 F) on each face of the cell. What changes is the phase and its face.", "A free film of tetragonal (P4₂/nmc) HfO2 with (110) faces, 6 layers of cations thick, at its crystal's own lattice, with n × (O replaced by 2 F) on each face of the cell. What changes is the number n.", "A free film of a compound in the phase tetragonal (P4₂/nmc) with (110) faces, 6 layers of cations thick, at its crystal's own lattice, with 2 × (O replaced by 2 F) on each face of the cell. What changes is the compound.", "A free film of tetragonal (P4₂/nmc) HfO2 with (110) faces, at its crystal's own lattice, with 2 × (O replaced by 2 F) on each face of the cell. What changes is the thickness."], "method": "Plane-wave PAW DFT in VASP 6.6.1, with static nuclei and a 600 eV cutoff, on a neutral periodic film of Hf12O20F8 with 14 Å of vacuum and a dipole correction. It was cut from the crystal's r²SCAN+rVV10 structure (indexed on a cell of 3.565, 3.565 and 5.157 Å at 90.0°, 90.0° and 90.0°), with a face of 5.042 × 5.157 Å at 90.0°. Energies are on a 2×2 k-mesh that is shifted off Γ. Levels are on a 2×2 one with Γ, which can miss a band's edge, and so are HSE06's energies, as differences from r²SCAN+rVV10's. One-shot HSE06 is HSE06's energy and levels on r²SCAN+rVV10's orbitals, without self-consistency. There is no vibrational energy, substrate or electrode. The learned potential PET-MAD, with an electrostatic term of ours, relaxed 552 arrangements of a face on 1 cut of the crystal, with the inside held, and then 47 whole films. It also relaxed 3 starts made from the forms that like films take at another thickness or strain, in a smaller cell or in a like compound. With steps from PET-MAD, r²SCAN+rVV10 relaxed 3 structures, and this is the lowest that keeps the phase. The others ended -0.22 and -0.92 eV from it. No larger cell was searched, and no other phase unless this film or a like one fell into it. Every atom was free, with no symmetry. The other functionals' values are single points on that structure and on its crystal's. By our own marks, a film keeps its phase if at most a twentieth of its middle layers' bonds break, as few are new, and as vectors they lie within 0.3 Å of the crystal's on average, and keep 40% of the differences between their lengths. A bond that moves by over 1.2 Å counts as broken.", "known_errors": ["We have no measured energy for this sort of ending.", "The crystals' ionisation energies in HSE06, one-shot or self-consistent, against 9 from photoemission on oxides and GaN: 7% off on average (our mark is 10%), and 3 are too large in size; the changes between them are 71% off (mark 50%), and 24 of 27 go the right way. This missed our marks.", "A search with twice the effort, from another seed, found a lower form, by over 0.02 J/m², in 3 of 34 films with an ending or moved ions that keep their phase. The largest gain was 0.09 J/m², or 8% of their mean surface energy.", "The records give the forms so found, but a film with no such start may have missed as much.", "In PBEsol, Quantum ESPRESSO's energies for each area differ from VASP's by 1.1% on average, in 82 of our bare films.", "On average over the 348 of our bare HfO2 films that had both, one-shot HSE06 differs from self-consistent HSE06 by 0.3% in the energy for each area, +0.05 eV (+0.6%) in the ionisation energy and +0.13 eV (+2.5%) in the gap.", "Another code, our DFT code, with its own PAW files, puts the polar, antipolar and tetragonal crystals' r²SCAN+rVV10 energies over the monoclinic's within 2.1 meV per cation of VASP's, and within 3.5%."], "doubts": ["Some of these results are doubtful; see the notes after them."], "thickness_at_the_crystal's_density_nm": 1.51, "r²SCAN+rVV10_phase": "Of the 48 bonds that its middle has as cut, it has broken 0, and it has made 0 new. As vectors they lie 0.09 Å from the crystal's, and have 87% of the differences between their lengths. The coordination there is 6.8. So it keeps its phase. It is only metastable, as another film that was found lies 0.92 eV a cell (77 meV per cation) lower in r²SCAN+rVV10, at the same lattice. Of the 48 bonds that that one's middle has as cut, it has broken 8, and it has made 0 new. As vectors they lie 0.60 Å from the crystal's, and have 119% of the differences between their lengths. The coordination there is 6.8. So it has left its phase, as it was cut. Of the compound's crystals that we calculated, each turned and strained to fit, the nearest to its middle is monoclinic (P2₁/c), with the atoms a root-mean-square 0.04 Å off, and the next is antipolar orthorhombic (Pbca), at 0.34 Å.", "energies": {"about": "The film's energy over that of its crystal and the gases, for the area of its two faces, so it's their mean. The cell takes up 8 HF and gives off 4 H2O, as free molecules at 0 K.", "surface_energy_J_per_m2": {"r²SCAN+rVV10": -1.418, "r²SCAN": -1.575, "PBEsol": -1.301, "LDA": -1.458, "one-shot HSE06": -1.408, "HSE06": -1.409}, "the_compound's_usual_phase": "monoclinic (P2₁/c)", "the_film's_energy_over_that_phase's_crystal_and_the_gases_meV_per_cation": {"r²SCAN+rVV10": -255.8, "r²SCAN": -278.5, "PBEsol": -217.1, "LDA": -279.8, "one-shot HSE06": -225.4, "HSE06": -226.4}, "its_own_crystal's_part_of_that_meV_per_cation": {"r²SCAN+rVV10": 127.8, "r²SCAN": 147.5, "PBEsol": 134.8, "LDA": 114.6, "one-shot HSE06": 155.5, "HSE06": 154.7}, "coverage": "7.69 × (O replaced by 2 F) per nm²", "energy_of_the_change_from_the_bare_film_eV": {"for": "each (O replaced by 2 F)", "r²SCAN+rVV10": -3.006, "r²SCAN": -2.901, "PBEsol": -2.617, "LDA": -3.012, "one-shot HSE06": -2.657, "HSE06": -2.654, "methods_agree_on_the_sign": "yes"}}, "r²SCAN+rVV10_stress": {"about": "The film's stress beyond its crystal's, as the mean of its two faces. It's positive where a face would shrink, and x is along the cell's first axis.", "surface_stress_N_per_m": {"xx": 0.59, "yy": -1.5, "xy": 0.01}}, "levels_eV": {"the_top's_vacuum_over_the_bottom's": {"r²SCAN+rVV10": 0.0, "r²SCAN": 0.0, "PBEsol": 0.0, "LDA": 0.0, "HSE06": 0.0}, "about_the_edges": "Against the vacuum beside each face. The film's own edges are its last filled and first empty levels, wherever in the film they lie. The crystal's edges are those of the bulk, placed by the mean potential at the middle layers' cations, so they leave out surface states and confinement.", "the_film's_own_edges": {"r²SCAN+rVV10": {"top": {"ionisation_energy": 7.99, "electron_affinity": 2.91}, "bottom": {"ionisation_energy": 7.99, "electron_affinity": 2.91}, "gap": 5.08}, "one-shot HSE06": {"top": {"ionisation_energy": 8.76, "electron_affinity": 2.43}, "bottom": {"ionisation_energy": 8.76, "electron_affinity": 2.43}, "gap": 6.33}, "HSE06": {"top": {"ionisation_energy": 8.81, "electron_affinity": 2.59}, "bottom": {"ionisation_energy": 8.81, "electron_affinity": 2.59}, "gap": 6.22}}, "the_crystal's_edges": {"r²SCAN+rVV10": {"top": {"ionisation_energy": 8.3, "electron_affinity": 3.13}, "bottom": {"ionisation_energy": 8.29, "electron_affinity": 3.13}, "gap": 5.17}, "one-shot HSE06": {"top": {"ionisation_energy": 9.01, "electron_affinity": 2.66}, "bottom": {"ionisation_energy": 9.01, "electron_affinity": 2.66}, "gap": 6.34}, "HSE06": {"top": {"ionisation_energy": 9.09, "electron_affinity": 2.84}, "bottom": {"ionisation_energy": 9.08, "electron_affinity": 2.84}, "gap": 6.24}}, "change_in_the_crystal's_ionisation_energy_from_the_bare_film_as_the_faces'_mean": {"r²SCAN+rVV10": 0.0, "one-shot HSE06": 0.0, "HSE06": 0.05, "methods_agree_on_the_sign": "too close to tell"}}, "r²SCAN+rVV10_structure": {"about": "Coordinations are Hoppe's effective ones, with their weighted bond lengths. An anion's charge is Bader's, with its hydrogens'. A face's anions are those down to 1.2 Å under its outer layer of cations.", "space_group_within_0.05_A": "P2/c", "its_cut_leaves_two_like_faces": true, "the_crystal": {"coordination": 6.8, "bond_A": 2.143, "bader_charge_e": 2.67, "anions": ["8 O on 4 cations at 2.21 Å, -1.33 e"]}, "layers_of_cations_from_the_top": {"coordination": [6.9, 6.6, 6.8, 6.8, 6.6, 6.9], "bond_A": [2.086, 2.128, 2.144, 2.144, 2.128, 2.086], "bader_charge_e": [2.76, 2.67, 2.67, 2.67, 2.67, 2.76]}, "spacings_between_them_A": [2.668, 2.474, 2.533, 2.474, 2.668], "their_changes_from_the_crystal's_percent": [5.8, -1.9, 0.5, -1.9, 5.8], "each_face's_anions_and_any_foreign_ones_inside": {"top": ["4 F on 2 cations at 2.10 Å, -0.73 e", "2 O on 3 cations at 2.09 Å, -1.32 e"], "bottom": ["4 F on 2 cations at 2.10 Å, -0.73 e", "2 O on 3 cations at 2.09 Å, -1.32 e"]}, "cell_A": [[5.042, 0.0, 0.0], [0.0, 5.157, 0.0], [0.0, 0.0, 29.1]], "fractional_positions": {"F": "0.2000 0.6894 0.7603; 0.7000 0.8125 0.7603; 0.2841 0.2118 0.7488; 0.7840 0.2901 0.7488; 0.2079 0.2117 0.2512; 0.7079 0.2901 0.2512; 0.2921 0.6893 0.2397; 0.7921 0.8124 0.2397", "Hf": "0.4964 0.5296 0.7202; 0.9964 0.9723 0.7202; 0.0131 0.4825 0.6286; 0.5131 0.0195 0.6285; 0.4952 0.5030 0.5435; 0.9951 0.9991 0.5435; 0.4970 0.9991 0.4565; 0.9970 0.5030 0.4565; 0.4790 0.4824 0.3715; 0.9791 0.0195 0.3715; 0.4957 0.9722 0.2798; 0.9957 0.5296 0.2798", "O": "0.8310 0.6533 0.6831; 0.3310 0.8486 0.6831; 0.3579 0.3578 0.6634; 0.8579 0.1440 0.6634; 0.7698 0.7859 0.5894; 0.2698 0.7161 0.5894; 0.2531 0.2078 0.5844; 0.7531 0.2942 0.5844; 0.2460 0.3035 0.5000; 0.7460 0.1987 0.5000; 0.7461 0.7043 0.5000; 0.2461 0.7979 0.5000; 0.2391 0.2079 0.4156; 0.7392 0.2942 0.4156; 0.7224 0.7858 0.4106; 0.2224 0.7162 0.4106; 0.1341 0.3580 0.3366; 0.6341 0.1440 0.3366; 0.6609 0.6532 0.3169; 0.1609 0.8487 0.3169"}}, "notes_on_the_results": {"doubts": ["Any faces with which it leaves its phase are passed over, so its faces needn't be those that it has at other thicknesses.", "No barrier towards the lower film was calculated, so this one may only rest on a shoulder on the way there.", "The bare film keeps this phase only while its symmetry is held, and the ending's energy counts from that held film."]}, "run_times": ["a crystal's r²SCAN+rVV10 relaxation in VASP, with steps from PET-MAD, 6 runs (12 atoms): 264 to 519 s each on 8 vCPUs (AMD EPYC).", "a search of the faces with the learned potential PET-MAD, 5 runs (36 to 40 atoms): 126 to 581 s each on 16 vCPUs (AMD EPYC).", "a film's r²SCAN+rVV10 relaxation in VASP, with steps from PET-MAD, 18 runs (36 to 40 atoms): 452 to 2,249 s each on 16 vCPUs (AMD EPYC, Intel Xeon).", "relaxations with the learned potential PET-MAD, 5 runs (36 to 40 atoms): 50 to 121 s each on 8 vCPUs (AMD EPYC, Intel Xeon).", "a film's single points in VASP, in r²SCAN+rVV10, r²SCAN, PBEsol and the LDA, with Bader's charges by critic2, 2 runs (36 to 40 atoms): 549 to 607 s each on 16 vCPUs (AMD EPYC).", "a film's one-shot HSE06 single point in VASP, after one in r²SCAN+rVV10, 2 runs (36 to 40 atoms): 351 to 397 s each on 16 vCPUs (AMD EPYC).", "a film's HSE06 single point in VASP, after one in r²SCAN+rVV10, 2 runs (36 to 40 atoms): 1,329 to 2,758 s each on 32 vCPUs (AMD EPYC).", "a crystal's single points in VASP, in r²SCAN+rVV10, r²SCAN, PBEsol and the LDA, with Bader's charges by critic2, 2 runs (12 atoms): 212 to 288 s each on 8 vCPUs (AMD EPYC).", "a crystal's one-shot HSE06 single point in VASP, after one in r²SCAN+rVV10, 3 runs (12 atoms): 132 to 157 s each on 8 vCPUs (AMD EPYC).", "a crystal's HSE06 single point in VASP, after one in r²SCAN+rVV10 (12 atoms): 391 s on 16 vCPUs (Intel Xeon).", "a crystal's HSE06 single point in VASP, after one in r²SCAN+rVV10, 2 runs (12 atoms): 583 to 947 s each on 32 vCPUs (AMD EPYC).", "a crystal's r²SCAN+rVV10 relaxation in VASP, with steps from PET-MAD, 3 runs (12 to 24 atoms): 415 to 482 s each on 16 vCPUs (AMD EPYC).", "a crystal's single points in VASP, in r²SCAN+rVV10, r²SCAN, PBEsol and the LDA, with Bader's charges by critic2 (12 atoms): 176 s on 16 vCPUs (AMD EPYC).", "a molecule's r²SCAN+rVV10 relaxation in VASP, and its single points in the other functionals, 2 runs (2 to 3 atoms): 457 to 496 s each on 16 vCPUs (AMD EPYC)."]}